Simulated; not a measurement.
{"formula": "Ag2HgGeTe3S", "space_group": "Cm", "property": "second-order optical susceptibility", "method": {"name": "r²SCAN perturbation theory to third order, for the electrons at low frequency with the ions held, on the structure from r²SCAN+rVV10", "program": "The DFT code, with our own scripts for the figures over directions", "known_error": "The error of these figures isn't known, since our tests against measurement counted no such run."}, "notes": ["The response has local fields but no excitons, and keeps r²SCAN's own gap, which is about 0.4 eV on its k-mesh, though a mesh can miss the band edges.", "The values leave out spin–orbit coupling.", "The remaining notes are on the crystal's structure and ground state.", "r²SCAN+rVV10 puts Cu's and Ag's filled d levels too high, so such a compound's gap is typically 0.6 to 1.1 eV too narrow, and can close."], "caution": "Some of these results are doubtful; see the notes after them.", "values": {"powder_d_pm_per_V": null, "largest_d_with_pump_and_harmonic_polarised_alike_pm_per_V": null}, "structure": {"cell": {"a": 8.753, "b": 8.765, "c": 7.413, "beta": 125.43}, "sites": [["Ag", "4b", 0, 0.217, 0], ["Hg", "2a", 0.4256, 0, 0.5103], ["Ge", "2a", 0.9636, 0, 0.5453], ["Te", "2a", 0.3332, 0, 0.8138], ["Te", "4b", 0.3771, 0.2689, 0.2792], ["S", "2a", 0.8436, 0, 0.7389]], "relaxed_in": "r²SCAN+rVV10", "starting_structure": "a calculated one from the Open Quantum Materials Database"}, "ground_state": {"method": "r²SCAN+rVV10", "program": "dft", "energy_above_hull_meV_per_atom": 37, "magnetic_order": "none"}, "notes_on_the_results": {"notes": ["This run failed a check, so its figures are only in these notes, as calculated, and aren't given as values. In r²SCAN+rVV10 the least direct gap is only 0.35 eV, under our limit of 0.7 eV, below which a response of third order depends strongly on the gap, and may not be converged.", "d = χ⁽²⁾/2 in pm/V, with x along a, y along b and z normal to both: d₃₂ = −479, d₁₁ = +310, d₁₃ = +257, d₃₁ = +235, d₁₂ = −172, d₃₃ = +105, and symmetry gives the rest.", "Kurtz and Perry's root mean square over orientations, as for a powder, is 399 pm/V. With the pump and its harmonic polarised alike, d reaches 677 pm/V, at θ = 50° from z and φ = 0° from x.", "The electrons' refractive index at low frequency is 3.137 for light polarised at θ = 84° from z and φ = 0° from x; 3.432 at θ = 6° from z and φ = 180° from x; 3.796 along b (x lies along a, and z is normal to a and b). Miller's ratio, the powder's d over the cube of the mean susceptibility of 11.0, is 0.299 pm/V. The run bounds its own numerical error at 1.90 pm/V in an entry of d."]}, "run_times": {"this_property": ["r²SCAN DFPT Raman tensors and χ⁽²⁾ with their ground state (8 atoms, 48 k-points, 294-point k-mesh for the density and further k-points of its own for the field's response): 36 min on 16 vCPUs (AMD EPYC)."]}}